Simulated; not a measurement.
{"formula": "Nb4AlSnC2", "space_group": "P-6m2", "property": "orbital make-up of the electronic states", "method": {"name": "r²SCAN, with Löwdin's projections of the states", "program": "our DFT code", "known_error": "In our tests on 61 crystals, our DFT code and VASP agreed within 0.05 eV on a centre and 1 point on a share nine times in ten, but another choice of orbitals often changes a share by 10 to 60% of itself, and typically moves a centre by 0.1 eV, or by 0.3 for an early metal's d and 0.7 for a metal's p."}, "notes": ["Our DFT code projects the states on free atoms' orbitals, made orthogonal by Löwdin's method, and our own script averages over energy, so counts and shares are approximate.", "A shell's centre is the mean energy of the middle 80% of its filled states, over all its element's atoms, and its marks are the means around their 10% and 90% points. Its count includes its share of the bonds, so a formally empty shell has one too.", "Energies are from the Fermi level, and states are counted down to −17 eV. A shell may have gaps between its marks, so its centre is a mean and needn't be a level. Weight in a distant band can pull a mark far out, and the centre too.", "Densities of states are of both spins, and are converged to about 5%, except beside narrow peaks and in dips. Those at the Fermi level are averaged over about 0.1 eV, so beside a steep edge they take in its tail.", "The rest of the states lies in shells that aren't named, such as most elements' outer s, or in no orbital, as between the atoms. Most metals' empty p shells aren't projected on, so their neighbours' counts and shares take in part of that weight.", "These states are calculated without spin–orbit coupling, which would split Sn 5p."], "values": {"filled_shells": {"Nb 4d": {"electrons_per_atom": 4.2, "centre_eV": -3.23, "lower_mark_eV": null, "upper_mark_eV": -0.6}, "Al 3p": {"electrons_per_atom": 2.1, "centre_eV": -2.91, "lower_mark_eV": -6.5, "upper_mark_eV": -1.3}, "Sn 5s": {"electrons_per_atom": 1.3, "centre_eV": -8.2, "lower_mark_eV": -11.0, "upper_mark_eV": -3.8}, "Sn 5p": {"electrons_per_atom": 2.7, "centre_eV": -4.0, "lower_mark_eV": null, "upper_mark_eV": -1.6}, "C 2p": {"electrons_per_atom": 3.1, "centre_eV": -4.74, "lower_mark_eV": -6.0, "upper_mark_eV": -3.3}}, "states_at_the_fermi_level_per_eV_per_atom": 0.45, "mean_states_per_eV_per_atom_in_ranges_from_the_fermi_level": {"−1.5 to 0 eV": 0.38, "−0.3 to 0 eV": 0.44, "0 to 0.3 eV": 0.42, "0 to 1.5 eV": 0.55}, "shares_at_the_fermi_level_percent": {"Nb 4d": 78, "Sn 5p": 6, "C 2p": 5, "Sn 5s": 4, "Al 3p": 3, "the rest": 4}, "states_at_the_fermi_level_per_eV_per_atom_of_its_element": {"Nb 4d": 0.7, "Al 3p": 0.13, "Sn 5s": 0.13, "Sn 5p": 0.2, "C 2p": 0.097}}, "structure": {"cell": {"a": 3.177, "c": 13.906}, "sites": [["Nb", "2g", 0, 0, 0.3315], ["Nb", "2h", "1/3", "2/3", 0.1589], ["Al", "1a", 0, 0, 0], ["Sn", "1d", "1/3", "2/3", 0.5], ["C", "2i", "2/3", "1/3", 0.2452]], "relaxed_in": "r²SCAN", "starting_structure": "a calculated one, made by putting other elements into a structure from the Materials Project or the Crystallography Open Database and relaxing it with the learned potential PET-OMat"}, "ground_state": {"method": "r²SCAN", "program": "our DFT code", "energy_above_hull_meV_per_atom": 17, "magnetic_order": "none"}, "notes_on_the_results": {"notes": ["Part of Nb 4d lies far down, among the s bands, which pull its lower mark down to −7.7 eV, so that isn't given as a value.", "Part of Sn 5p lies far down, among the s bands, which pull its lower mark down to −8.5 eV, so that isn't given as a value.", "Within 1.5 eV of the Fermi level the density of states, per eV and atom and averaged over about 0.1 eV, is highest (0.86) at +0.80 eV. It stays above half of that from +0.43 to +1.13 eV. Within 1.5 eV of the Fermi level it is lowest (0.29) at the lower end of that range."]}, "run_times": {"this_property": ["Our DFT code, r²SCAN single point with density of states (8 atoms, 507 k-points, 2,880-point k-mesh for the density of states): 45 s on 4 vCPUs (AMD EPYC)."]}}